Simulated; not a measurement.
{"formula": "Rh3ZnAl2", "space_group": "P4/mmm", "property": "electric field gradients and quadrupole couplings", "method": {"name": "r²SCAN", "program": "dft", "known_error": "In our tests on 74 crystals, 83 quadrupole couplings of various elements lay typically 10% from the measured ones, and within 25% four times in five, though small ones can be far off."}, "notes": ["The gradients are for atoms at rest. Vzz is the tensor's principal value of largest size. A coupling is the size of eQVzz/h, for the isotope's tabulated quadrupole moment Q (Stone, IAEA, INDC(NDS)-0833, 2021). A site's number counts its element's sites in the structure's order."], "caution": "Some of these results are doubtful; see the notes after them.", "values": {"sites": {"Rh1": {"Vzz_1e21_V_per_m2": -1.28, "asymmetry": 0.0}, "Rh2": {"Vzz_1e21_V_per_m2": 1.05, "asymmetry": 0.0}, "Zn": {"Vzz_1e21_V_per_m2": 0.18, "asymmetry": 0.0, "isotope": "67Zn", "quadrupole_coupling_size_MHz": 0.519, "highest_NQR_line_MHz": 0.156}, "Al": {"Vzz_1e21_V_per_m2": 0.01}}}, "structure": {"cell": {"a": 2.975, "c": 8.951}, "sites": [["Rh", "1a", 0, 0, 0], ["Rh", "2g", 0, 0, 0.3285], ["Zn", "1d", 0.5, 0.5, 0.5], ["Al", "2h", 0.5, 0.5, 0.1696]], "relaxed_in": "r²SCAN", "starting_structure": "a calculated one from the Open Quantum Materials Database"}, "ground_state": {"method": "r²SCAN", "program": "dft", "energy_above_hull_meV_per_atom": 0, "magnetic_order": "none"}, "notes_on_the_results": {"notes": ["By Löwdin's projections, Al's p orbital along the axis of Vzz holds 0.78 electrons, and the two across it 0.72 each on average. These counts move charge from anions to cations, so they compare only between sites with like neighbours, and to about 0.03 electron. In our tests an imbalance of under 0.2 electron followed the gradient poorly.", "At Rh1, Rh2 and Zn, a coarser mesh of k-points may change the gradient by up to a quarter, or by 0.04 × 10²¹ V/m² where it is small.", "At Al the asymmetry comes out as 0.00, with Vzz along c, and 27Al's coupling and highest NQR line as 0.045 and 0.013 MHz. Only Vzz is given as a value, and it shows only that the gradient is near zero, since in a metal so small a one may be mostly the k-mesh's noise."]}, "run_times": {"this_property": ["r²SCAN single point with electric field gradients (6 atoms, 4,800 k-points): 9 s on 16 vCPUs (AMD EPYC).", "r²SCAN single point with electric field gradients (6 atoms, 2,250 k-points): 14 s on 4 vCPUs (AMD EPYC).", "r²SCAN single point (6 atoms, 1,152 k-points): 14 s on 4 vCPUs (AMD EPYC).", "Together these used 4.3 vCPU-minutes."]}}